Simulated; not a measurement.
{"subject": "Diffusion of one W adatom on Cu(100) with a quarter monolayer of Cl", "series": ["Adatoms on Cu(100) with a quarter monolayer of Cl, in which the adatom changes", "W adatoms on Cu(100), with a quarter monolayer of an adsorbate, in which the adsorbate changes"], "substrate": "The cell has Cu₈₀Cl₄ and one adatom, in 10.07 × 10.07 Å at 90°, and is 24.2 Å high. It was cut from the fcc crystal (a = 3.561 Å in r²SCAN+rVV10), with close-packed rows along x, and its lowest 32 atoms are held. The added element's arrangement is a chosen model, p(2×2) and begun in the fourfold hollows, and wasn't compared with others, such as mixed, clustered or misfitted ones. The clean slab was relaxed in each semilocal method, also from one random shake, which found nothing lower by over 0.02 eV. No other reconstruction was tried, whatever the real face does.", "method": {"r²SCAN+rVV10": "Plane-wave PAW in the DFT code, with a cutoff of 450 eV (the middle of a smooth one), 3 × 3 k-points centred on Γ, Gaussian smearing of 0.15 eV extrapolated to zero, and a dipole correction. Spin is collinear, with a free moment. Each site and saddle is converged to 0.03 eV/Å on DFT's own forces, and each saddle's DFT curvature along its path is negative or nearly zero, unless a doubt says otherwise. Forces had an SCF tolerance of 1e-6 eV an atom, which is looser than the default. Each energy had the default, and the program's search for lower electronic states.", "PBEsol": "Converged in the same way at its own lattice constant (+0.1%), with a cutoff of 420 eV. r²SCAN+rVV10's points didn't give its barriers, so it had a search of its own, from those paths.", "RPBE": "Converged in the same way at its own lattice constant (+3.2%), with a cutoff of 420 eV. r²SCAN+rVV10's points didn't give its barriers, so it had a search of its own, from those paths.", "search": "The learned potential PET-MAD-S v1.6.0 and then PET-OMat-S v1.0.0, corrected to this case's 38 r²SCAN+rVV10 points, proposed the structures. From 10 unlike places it found 2 sites and traced 1 path between sites. Exchange with the surface's atoms isn't covered. Every energy here is DFT's, but which sites a saddle joins, and the stability of each point in other directions, rest on that corrected potential.", "left_out": "The energies have no zero-point or thermal part, and no spin–orbit coupling. The cell is neutral, and the surface has no defects but those named."}, "known_errors": ["No measurement on a strained, capped, alloyed or partly covered metal was compared. Against 87 measured barriers on flat faces, mostly of metals, r²SCAN+rVV10's median error is 26% (0.08 eV), more often too high than too low, which misses our mark of 20%. Between cases that share an adatom or a substrate and differ by over 0.1 eV, it has the right order in 169 of 186 pairs, with a mean error of 47% of the mean difference. The measurements have errors too, and those of different laboratories sometimes differ severalfold. On the 67 that all three have, the median errors are 25% in r²SCAN+rVV10, 26% in PBEsol and 19% in RPBE.", "Against 26 measured adsorption energies of metal atoms, nearly all on metals, r²SCAN+rVV10's median error is 26% (0.53 eV; always guessing the measured median gives 15%), and it binds too strongly in 21. That misses our mark of 10%.", "A harder search from other starts, begun on another potential, was made for 24 random cases of this sort. It changed none of 31 barriers by over 0.03 eV, and 2 more had a value in only one of the searches. Rearranged structures are only met by chance, and it met one over 0.1 eV below the usual search's lowest in 1 of those cases. In one its lowest site was 1.6 eV (20%) higher.", "In 15 random cases on flat metals, two more layers with a finer k-mesh and more vacuum changed barriers by a mean of 0.01 eV (2% of their mean size) and at most 0.03 eV, and adsorption energies by a mean of 0.04 eV (1% or less of their mean size) and at most 0.14 eV. In 1 case the larger cell gave no barrier. In one more the two cells' lowest sites were unlike structures, 2.8 eV apart.", "In 11 random cases on flat metals, a wider cell changed barriers by a mean of 0.01 eV (3% of their mean size) and at most 0.07 eV, and adsorption energies by a mean of 0.04 eV (1% of their mean size) and at most 0.11 eV. In one more the two cells' lowest sites were unlike structures, 1.1 eV apart."], "meanings": "An adsorption energy is from the clean slab and the free atom, and is negative where the atom binds. A barrier for hopping is the highest saddle on the lowest route that was found from the adatom's lowest site to a copy of it, less that site's energy. A structure counts as rearranged, and not as a site, if an atom of the slab has left its place, or if the adatom lies over 2 Å below where it would touch the slab from above (by covalent radii). The capping Cl isn't counted in that height, so a site may lie between the caps or under them. At a site the Cl may have moved to the next hollow, but not off the slab.", "doubts": ["Some of these results are doubtful; see the notes after them."], "energies_eV": {"barrier for hopping, in the easiest direction": {"PBEsol": 0.589, "RPBE": 2.376}, "adsorption energy": {"r²SCAN+rVV10": -5.014, "PBEsol": -5.892, "RPBE": -5.022}}, "not_found": ["r²SCAN+rVV10 has no barrier for hopping in the easiest direction, as it didn't converge on a saddle at the top of the path."], "agreement_between_methods": ["The barrier for hopping spans 1.787 eV among these 2 methods, or 121% of their mean size.", "The adsorption energy spans 0.878 eV among these 3 methods, or 17% of their mean size.", "They agree on the sign of each energy that more than one of them gives."], "sites_and_saddles_in_r²SCAN+rVV10": {"lowest site": {"nearest_neighbours_A": "4 Cl at 2.40, 4 Cu at 2.66", "height_over_the_clean_slab's_outermost_atom_A": 0.32, "most_displaced_atom_of_the_slab": "Cl, by 1.38 Å, with its neighbours 1 Cu at 2.38, 1 W at 2.40 Å", "adatom's_Bader_charge_e": 1.36, "adatom's_Hirshfeld_moment_muB": 1.82, "cell's_moment_muB": 2.28, "change_in_the_work_function_eV": 0.04, "atoms_around_the_adatom_A": "W 0.00 0.00 0.00; Cl -1.68 -1.68 0.38; Cl 1.68 1.68 0.38; Cl 1.68 -1.68 0.38; Cl -1.68 1.68 0.38; Cu -1.29 1.29 -1.93; Cu 1.29 1.29 -1.93; Cu 1.29 -1.29 -1.93; Cu -1.29 -1.29 -1.93; Cu 0.00 0.00 -3.65"}}, "in_the_other_searches": {"PBEsol": {"lowest site": {"nearest_neighbours_A": "4 Cl at 2.36, 4 Cu at 2.62", "size_of_the_adatom's_moment_muB": 0.77}, "saddle of the easiest hop": {"nearest_neighbours_A": "1 Cl at 2.23, 1 Cl at 2.30, 1 Cu at 2.47, 1 Cu at 2.50, 1 Cu at 2.53, 1 Cu at 2.63", "size_of_the_adatom's_moment_muB": 1.09}}, "RPBE": {"lowest site": {"nearest_neighbours_A": "4 Cl at 2.40, 4 Cu at 2.72", "size_of_the_adatom's_moment_muB": 1.31}, "saddle of the easiest hop": {"nearest_neighbours_A": "2 Cu at 2.54, 1 Cu at 2.56, 1 Cu at 2.57", "size_of_the_adatom's_moment_muB": 3.24}}}, "clean_surface": {"work_function_eV": {"r²SCAN+rVV10": 4.94, "PBEsol": 4.84, "RPBE": 4.92}}, "free_atom": {"moment_muB": {"r²SCAN+rVV10": 6.0, "PBEsol": 6.0, "RPBE": 6.0}, "note": "Each is that method's lowest state, while the real atom has 4 unpaired electrons (by ASE's table)."}, "notes_on_the_results": {"doubts": ["The search in RPBE ended with a site or path that DFT hadn't converged and that might change a barrier.", "The search met a structure in which the atom has gone beneath the surface, or displaced or reacted with its atoms, and which is 0.05 eV lower in RPBE. So any barriers are those of a metastable adatom, and the barrier to that structure, which wasn't calculated, may be lower.", "In RPBE a path between sites that is lower than the hop leads down into a rearranged structure, on the corrected potential. It wasn't counted as a hop, so the atom may well sink or react before it hops, and no rates are given.", "The methods give the adatom unlike spins at its lowest site, with 1.8 μB in r²SCAN+rVV10, 0.8 μB in PBEsol and 1.3 μB in RPBE."]}, "run_times": ["r²SCAN+rVV10 relaxation of a bulk metal in the DFT code (1 atoms): 8 s on 8 vCPUs (AMD EPYC).", "r²SCAN+rVV10 relaxation of a clean slab (84 atoms): 425 s on 16 vCPUs (AMD EPYC).", "search for sites and paths on the learned potential PET-MAD-S v1.6.0 (85 atoms): 243 s on 8 vCPUs (Intel Xeon).", "r²SCAN+rVV10 single points that steer the search in the DFT code, 6 runs (85 atoms): 98 to 928 s each on 16 vCPUs (AMD EPYC, Intel Xeon, Intel Xeon 6975P-C).", "search for sites and paths on the learned potential PET-OMat-S v1.0.0, corrected to the DFT points so far, 19 runs (85 atoms): 124 to 3,386 s each on 8 vCPUs (AMD EPYC, Intel Xeon).", "r²SCAN+rVV10 points that settle a minimum, and its search for lower states, in the DFT code, 3 runs (85 atoms): 553 to 910 s each on 16 vCPUs (AMD EPYC, Intel Xeon).", "r²SCAN+rVV10 points that settle a saddle, and its search for lower states, in the DFT code, 5 runs (85 atoms): 346 to 1,348 s each on 16 vCPUs (AMD EPYC, Intel Xeon, Intel Xeon 6975P-C).", "r²SCAN+rVV10 single point of a clean slab, with the search for lower states, in the DFT code (84 atoms): 414 s on 16 vCPUs (AMD EPYC).", "r²SCAN+rVV10 states of a free atom in the DFT code (1 atoms): 31 s on 8 vCPUs (AMD EPYC).", "PBEsol relaxation of a bulk metal in the DFT code (1 atoms): 7 s on 8 vCPUs (AMD EPYC).", "PBEsol relaxation of a clean slab, 2 runs (84 atoms): 36 to 339 s each on 16 vCPUs (AMD EPYC).", "PBEsol single point of a clean slab, with the search for lower states, in the DFT code (84 atoms): 451 s on 16 vCPUs (AMD EPYC).", "PBEsol states of a free atom in the DFT code (1 atoms): 13 s on 8 vCPUs (AMD EPYC).", "PBEsol points that settle a minimum, and its search for lower states, in the DFT code, 3 runs (85 atoms): 561 to 912 s each on 16 vCPUs (AMD EPYC, Intel Xeon, Intel Xeon 6975P-C).", "PBEsol single points that steer the search in the DFT code, 16 runs (85 atoms): 71 to 312 s each on 16 vCPUs (AMD EPYC, AMD EPYC 9755, Intel Xeon, Intel Xeon 6975P-C).", "PBEsol points that settle a saddle, and its search for lower states, in the DFT code, 10 runs (85 atoms): 260 to 999 s each on 16 vCPUs (AMD EPYC, AMD EPYC 9755, Intel Xeon, Intel Xeon 6975P-C).", "search for sites and paths on the learned potential PET-OMat-S v1.0.0, corrected to the DFT points so far, 17 runs (85 atoms): 594 to 13,682 s each on 16 vCPUs (AMD EPYC, Intel Xeon).", "RPBE relaxation of a bulk metal in the DFT code (1 atoms): 6 s on 8 vCPUs (AMD EPYC).", "RPBE relaxation of a clean slab, 2 runs (84 atoms): 32 to 387 s each on 16 vCPUs (AMD EPYC).", "RPBE single point of a clean slab, with the search for lower states, in the DFT code (84 atoms): 427 s on 16 vCPUs (AMD EPYC).", "RPBE states of a free atom in the DFT code (1 atoms): 13 s on 8 vCPUs (AMD EPYC).", "RPBE points that settle a minimum, and its search for lower states, in the DFT code, 19 runs (85 atoms): 280 to 2,150 s each on 16 vCPUs (AMD EPYC, AMD EPYC 9755, Intel Xeon, Intel Xeon 6975P-C).", "RPBE single points that steer the search in the DFT code, 22 runs (85 atoms): 71 to 556 s each on 16 vCPUs (AMD EPYC, AMD EPYC 9755, Intel Xeon, Intel Xeon 6975P-C, Intel Xeon Platinum 8488C).", "RPBE points that settle a saddle, and its search for lower states, in the DFT code, 23 runs (85 atoms): 256 to 1,275 s each on 16 vCPUs (AMD EPYC, AMD EPYC 9755, Intel Xeon, Intel Xeon 6975P-C, Intel Xeon Platinum 8175M)."]}